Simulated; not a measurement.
{"formula": "Ga2O3", "crystal": "β-Ga2O3", "space_group": "C2/m", "property": "how much a point defect lowers the lattice thermal conductivity", "of": {"defect": "Ba on Ga's site", "site": "4i (0.0907, 0, 0.295)", "charge": -1, "unpaired_electrons": 0, "guest's_distance_from_that_site_in_r²SCAN_Å": 0.09, "masses_amu": {"Ba": 137.3, "Ga": 69.7}, "1e20_per_cm3_as_percent_of_the_atoms": 0.11}, "series": ["Defects on Ga's site in β-Ga2O3, at a charge of −1, as scatterers of heat", "Ba on Ga's site in β-Ga2O3, at each charge, as a scatterer of heat", "Ba on Ga's site in different crystals, at a charge of −1, as a scatterer of heat"], "method": {"programs": "VASP 6.6.1 for the forces, phono3py 4.13 for three-phonon scattering and the Boltzmann equation, FourPhonon 1.3 for four-phonon scattering, and our own scripts for the sum over the three lowest branches, isotope scattering (by Tamura's formula), relaxations, force constants and T-matrix", "steps": ["The defect's spin and starting structure were taken from a separate search of ours in VASP, among several structures. By that search's energies in r²SCAN, set against HSE06's band edges, this is its stable charge for Fermi levels from 1.8 to 4.2 eV above the valence-band top, in a gap of 4.2 eV.", "It was relaxed in r²SCAN in supercells of 90 and 160 sites, and from r²SCAN's structure in HSE06 and in PBEsol in 90, each at that method's own lattice constants, in a uniform background charge. Its distances and stretching constants are given for the large supercell in r²SCAN, and for the small one in the other two.", "In each of those, force constants were calculated for the guest and its first neighbours, and for any far-moved or spin-bearing atoms and their neighbours, by moves of ±0.02 Å, with symmetry used for equivalent atoms. In r²SCAN's small supercell that was done for the nearest 17 atoms, out to about the second neighbours, and every method takes the outer ones' part from there. HSE06 and PBEsol take the change from the small supercell to the large one from r²SCAN. Further out, to about 9 Å, the change in the force constants comes from the defect's strain and the pure crystal's third-order constants.", "Each phonon's rate of scattering is the T-matrix's, which holds to all orders for one defect in an endless crystal (after Mingo and others, 2010). It's averaged over the defect's orientations, multiplied by the concentration, and added to the phonon's other rates. A rate that is given for a frequency is a weighted mean over the phonons within about 12% of it, each scaled to it as the fourth power (or within about 20% and as the square, for the pure crystal's). So near a sharp resonance it can be far from the rate at that very frequency. Mass and bonds interfere, so their separate parts don't add up to the whole. A resonance here is a frequency at which one scattering channel's phase shift rises through an odd multiple of π/2, where that channel scatters as strongly as it can. It may be sharp or very broad, and is counted only if the shift goes on by at least 0.1π before it falls back. The shifts are found with the crystal's spectrum smoothed over about 0.2% of its highest frequency, so a resonance that needs a sharper feature of that spectrum, such as a flat band's edge, isn't counted. In 200 tests on coarser grids of frequencies and wavevectors, 96% gave the same result within 3%. In the others the lowest resonance moved by up to 60%, or was found on only one grid.", "The pure crystal was relaxed in each method, at 0 K and with no thermal expansion. HSE06's was relaxed in r²SCAN with the hybrid's change in the forces and stress added, as found in a supercell of 90 atoms.", "Its harmonic force constants come from moving each atom by ±0.02 Å, in r²SCAN in a supercell of 160 atoms. HSE06's and PBEsol's are those, plus the method's own difference from r²SCAN in 90 atoms. Each supercell has one k-point, away from Γ, and a cutoff of 420 eV. The dipoles' long-range part has VASP's Born charges in PBEsol, and the electronic permittivity in r²SCAN from our DFT code. It's multiplied by 1.05 in HSE06 and 0.91 in PBEsol, as fitted to their distant force constants.", "Its third- and fourth-order constants were fitted to the forces in small, randomly shaken supercells, in r²SCAN and in PBEsol. HSE06 has no fit of its own. It takes r²SCAN's, with the third order multiplied by 0.99, the ratio of the two methods' cubic forces in one shaken supercell.", "The conductivity is the lattice's alone, with three-phonon, four-phonon and natural isotope scattering, and is a mean over directions unless one is named. Relaxation times were summed over a mesh of 2,990 wavevectors, except in the three lowest branches, which our own script summed over 6,000 distinct ones that crowd towards Γ. There the three- and four-phonon rates are interpolated, with the three-phonon ones near Γ calculated on meshes two and four times as fine. For longer waves than were calculated, both are taken to fall as the square of the frequency. What the full solution of the Boltzmann equation adds to the relaxation times' result was taken from a mesh of 126 wavevectors, and the tunnelling between branches was added."], "known_error": "This method missed our pass mark against measurements at 300 K. For 11 impurities that give few free carriers, r²SCAN's added thermal resistivity is typically off by a factor of 1.6, either way, where the mark was 1.5. The worst three are off by 2.5 to 3, and the conductivity itself typically by 22%. Of 21 pairs of their samples that differ clearly, 15 are in the right order. A twelfth impurity gave no result. No oxide is in that check. It's much worse for dopants that give free carriers. For five in Si, 3C-SiC and GaN, the measured added resistivity is typically four times r²SCAN's, and can be far more, probably because the carriers' own scattering is left out. So these values aren't those of a crystal with that many free carriers. The change in the force constants is cut off beyond the nearest atoms, in every method alike. Against r²SCAN's own forces for a frozen sound wave, on ten dopants, that put the bonds' part of the scattering off by about 10% in the middle of the acoustic band, and by a typical factor of 1.5 (2.7 at worst) at the lowest frequencies tested, either way. Against published calculations of 12 defects, r²SCAN's added resistivity is within 40% for nine. For three shallow dopants it's about two to four times smaller than theirs, which we haven't explained."}, "results": {"r²SCAN": {"mean_conductivity_at_300_K_without_free_carriers_W_per_m_K": {"pure": 19.0, "1e17 per cm³": 19.0, "1e18 per cm³": 18.8, "1e19 per cm³": 17.1, "1e20 per cm³": 11.5, "1e21 per cm³": 5.26}, "defects_per_cm3_that_lower_it_by": {"a tenth": 9.6e+18, "half": 1.9e+20}, "with_1e20_defects_per_cm3": {"fall_at_300_K_percent": 40, "added_thermal_resistivity_at_300_K_m_K_per_kW": 34, "conductivity_at_300_K_with_part_of_the_scattering_W_per_m_K": {"the change of mass alone": 17.5, "the change of the bonds alone": 12.1}, "other_conductivities_W_per_m_K": {"along a, at 300 K": {"pure": 14.1, "with_defects": 8.64}, "along b, at 300 K": {"pure": 24.5, "with_defects": 14.7}, "across a and b, at 300 K": {"pure": 18.6, "with_defects": 11.1}, "at 200 K": {"pure": 32.5, "with_defects": 16.1}, "at 400 K": {"pure": 13.6, "with_defects": 9.15}, "at 600 K": {"pure": 8.71, "with_defects": 6.59}, "with boundaries that limit free paths to 20 nm, at 300 K": {"pure": 6.17, "with_defects": 4.58}, "with boundaries that limit free paths to 100 nm, at 300 K": {"pure": 10.2, "with_defects": 6.35}, "with boundaries that limit free paths to 1000 nm, at 300 K": {"pure": 15.0, "with_defects": 8.45}}, "below_which_half_of_the_heat_is_carried_by_relaxation_times_at_300_K": {"frequency_THz": {"pure": 2.3}, "free_path_nm": {"pure": 79}}, "mean_scattering_rates_of_phonons_at_300_K_per_ns": {"1 THz": {"by_the_defects": 4.1, "by_their_mass_alone": 0.083, "by_their_bonds_alone": 3.1, "in_the_pure_crystal": 16}, "1.5 THz": {"by_the_defects": 74, "by_their_mass_alone": 0.5, "by_their_bonds_alone": 25, "in_the_pure_crystal": 36}, "2 THz": {"by_the_defects": 280, "by_their_mass_alone": 2.5, "by_their_bonds_alone": 230, "in_the_pure_crystal": 63}, "3 THz": {"by_the_defects": 120, "by_their_mass_alone": 32, "by_their_bonds_alone": 170, "in_the_pure_crystal": 130}, "4 THz": {"by_the_defects": 150, "by_their_mass_alone": 33, "by_their_bonds_alone": 150, "in_the_pure_crystal": 210}, "6 THz": {"by_the_defects": 120, "by_their_mass_alone": 20, "by_their_bonds_alone": 120, "in_the_pure_crystal": 320}}}, "lowest_resonance": {"frequency_THz": 1.8}, "the_guest's_neighbours": [{"to": "3 O", "distance_Å": 2.33, "stretching_constant_eV_per_Å2": 8.9}, {"to": "1 O", "distance_Å": 2.37, "stretching_constant_eV_per_Å2": 8.2}], "Ga's_neighbours_in_the_pure_crystal": [{"to": "3 O", "distance_Å": 1.84, "stretching_constant_eV_per_Å2": 13.2}, {"to": "1 O", "distance_Å": 1.87, "stretching_constant_eV_per_Å2": 10.5}], "principal_stiffnesses_against_moving_that_atom_alone_eV_per_Å2": {"Ba": [12.4, 15.9, 17.4], "Ga in the pure crystal": [19.5, 24.7, 26.8]}}, "HSE06": {"mean_conductivity_at_300_K_without_free_carriers_W_per_m_K": {"pure": 16.4, "1e17 per cm³": 16.4, "1e18 per cm³": 16.2, "1e19 per cm³": 14.8, "1e20 per cm³": 10.2, "1e21 per cm³": 4.82}, "defects_per_cm3_that_lower_it_by": {"a tenth": 1e+19, "half": 2.1e+20}, "with_1e20_defects_per_cm3": {"fall_at_300_K_percent": 38, "added_thermal_resistivity_at_300_K_m_K_per_kW": 37, "conductivity_at_300_K_with_part_of_the_scattering_W_per_m_K": {"the change of mass alone": 15.3, "the change of the bonds alone": 10.7}, "other_conductivities_W_per_m_K": {"along a, at 300 K": {"pure": 12.1, "with_defects": 7.71}, "along b, at 300 K": {"pure": 20.9, "with_defects": 13.1}, "across a and b, at 300 K": {"pure": 16.3, "with_defects": 9.91}, "at 200 K": {"pure": 27.7, "with_defects": 14.2}, "at 400 K": {"pure": 11.8, "with_defects": 8.14}, "at 600 K": {"pure": 7.61, "with_defects": 5.9}, "with boundaries that limit free paths to 20 nm, at 300 K": {"pure": 5.65, "with_defects": 4.29}, "with boundaries that limit free paths to 100 nm, at 300 K": {"pure": 9.04, "with_defects": 5.84}, "with boundaries that limit free paths to 1000 nm, at 300 K": {"pure": 13.1, "with_defects": 7.65}}, "below_which_half_of_the_heat_is_carried_by_relaxation_times_at_300_K": {"frequency_THz": {"pure": 2.2}, "free_path_nm": {"pure": 74}}, "mean_scattering_rates_of_phonons_at_300_K_per_ns": {"1 THz": {"by_the_defects": 4.6, "by_their_mass_alone": 0.081, "by_their_bonds_alone": 3.6, "in_the_pure_crystal": 21}, "1.5 THz": {"by_the_defects": 91, "by_their_mass_alone": 0.49, "by_their_bonds_alone": 31, "in_the_pure_crystal": 47}, "2 THz": {"by_the_defects": 290, "by_their_mass_alone": 2.5, "by_their_bonds_alone": 250, "in_the_pure_crystal": 82}, "3 THz": {"by_the_defects": 120, "by_their_mass_alone": 28, "by_their_bonds_alone": 180, "in_the_pure_crystal": 160}, "4 THz": {"by_the_defects": 170, "by_their_mass_alone": 34, "by_their_bonds_alone": 170, "in_the_pure_crystal": 280}, "6 THz": {"by_the_defects": 130, "by_their_mass_alone": 22, "by_their_bonds_alone": 120, "in_the_pure_crystal": 380}}}, "lowest_resonance": {"frequency_THz": 1.8}, "the_guest's_neighbours": [{"to": "3 O", "distance_Å": 2.31, "stretching_constant_eV_per_Å2": 9.4}, {"to": "1 O", "distance_Å": 2.36, "stretching_constant_eV_per_Å2": 8.2}], "Ga's_neighbours_in_the_pure_crystal": [{"to": "3 O", "distance_Å": 1.84, "stretching_constant_eV_per_Å2": 12.8}, {"to": "1 O", "distance_Å": 1.87, "stretching_constant_eV_per_Å2": 9.9}], "principal_stiffnesses_against_moving_that_atom_alone_eV_per_Å2": {"Ba": [12.9, 15.9, 17.5], "Ga in the pure crystal": [19.4, 24.2, 26.8]}}, "PBEsol": {"mean_conductivity_at_300_K_without_free_carriers_W_per_m_K": {"pure": 17.2, "1e17 per cm³": 17.2, "1e18 per cm³": 17.0, "1e19 per cm³": 15.5, "1e20 per cm³": 10.6, "1e21 per cm³": 4.82}, "defects_per_cm3_that_lower_it_by": {"a tenth": 1e+19, "half": 2e+20}, "with_1e20_defects_per_cm3": {"fall_at_300_K_percent": 39, "added_thermal_resistivity_at_300_K_m_K_per_kW": 36, "conductivity_at_300_K_with_part_of_the_scattering_W_per_m_K": {"the change of mass alone": 15.9, "the change of the bonds alone": 11.1}, "other_conductivities_W_per_m_K": {"along a, at 300 K": {"pure": 12.5, "with_defects": 7.79}, "along b, at 300 K": {"pure": 22.4, "with_defects": 13.7}, "across a and b, at 300 K": {"pure": 16.8, "with_defects": 10.2}, "at 200 K": {"pure": 29.1, "with_defects": 14.7}, "at 400 K": {"pure": 12.3, "with_defects": 8.42}, "at 600 K": {"pure": 7.93, "with_defects": 6.07}, "with boundaries that limit free paths to 20 nm, at 300 K": {"pure": 5.83, "with_defects": 4.41}, "with boundaries that limit free paths to 100 nm, at 300 K": {"pure": 9.48, "with_defects": 6.06}, "with boundaries that limit free paths to 1000 nm, at 300 K": {"pure": 13.8, "with_defects": 7.97}}, "below_which_half_of_the_heat_is_carried_by_relaxation_times_at_300_K": {"frequency_THz": {"pure": 2.2}, "free_path_nm": {"pure": 72}}, "mean_scattering_rates_of_phonons_at_300_K_per_ns": {"1 THz": {"by_the_defects": 5.4, "by_their_mass_alone": 0.096, "by_their_bonds_alone": 3.9, "in_the_pure_crystal": 18}, "1.5 THz": {"by_the_defects": 140, "by_their_mass_alone": 0.6, "by_their_bonds_alone": 39, "in_the_pure_crystal": 40}, "2 THz": {"by_the_defects": 230, "by_their_mass_alone": 3.3, "by_their_bonds_alone": 230, "in_the_pure_crystal": 70}, "3 THz": {"by_the_defects": 110, "by_their_mass_alone": 43, "by_their_bonds_alone": 140, "in_the_pure_crystal": 140}, "4 THz": {"by_the_defects": 130, "by_their_mass_alone": 29, "by_their_bonds_alone": 130, "in_the_pure_crystal": 230}, "6 THz": {"by_the_defects": 120, "by_their_mass_alone": 19, "by_their_bonds_alone": 120, "in_the_pure_crystal": 350}}}, "lowest_resonance": {"frequency_THz": 1.7}, "the_guest's_neighbours": [{"to": "3 O", "distance_Å": 2.32, "stretching_constant_eV_per_Å2": 8.8}, {"to": "1 O", "distance_Å": 2.37, "stretching_constant_eV_per_Å2": 7.4}], "Ga's_neighbours_in_the_pure_crystal": [{"to": "3 O", "distance_Å": 1.84, "stretching_constant_eV_per_Å2": 12.2}, {"to": "1 O", "distance_Å": 1.87, "stretching_constant_eV_per_Å2": 9.6}], "principal_stiffnesses_against_moving_that_atom_alone_eV_per_Å2": {"Ba": [11.3, 15.6, 16.9], "Ga in the pure crystal": [18.0, 22.8, 25.0]}}}, "agreement": "At 300 K, 1e20 of these defects per cm³ lower the mean conductivity by 40% in r²SCAN, 38% in HSE06 and 39% in PBEsol. So the methods agree closely on the added resistivity, whose largest value is 1.07 times the smallest. Beside that of the Ga that it replaces, the guest's mean stiffness is 36% lower in r²SCAN, 34% lower in HSE06 and 33% lower in PBEsol. In every method the change of the bonds alone scatters more than that of mass. The lowest resonance is at 1.8 THz in r²SCAN, 1.8 THz in HSE06 and 1.7 THz in PBEsol.", "structure": {"host": {"cell_in_Å": {"r²SCAN": {"a": 12.276, "b": 3.047, "c": 5.822, "β": 103.8}, "HSE06": {"a": 12.285, "b": 3.042, "c": 5.807, "β": 103.736}, "PBEsol": {"a": 12.273, "b": 3.049, "c": 5.811, "β": 103.733}}, "sites_in_r²SCAN": [["Ga", "4i", 0.0907, 0.0, 0.295], ["Ga", "4i", 0.3412, 0.0, 0.1853], ["O", "4i", 0.1647, 0.0, 0.6094], ["O", "4i", 0.1733, 0.0, 0.0629], ["O", "4i", 0.4963, 0.0, 0.7561]], "starting_structure": "a measured one from the Crystallography Open Database"}, "the_guest's_place_in_r²SCAN_as_fractions_of_the_cell": [0.087, 0.0, 0.305], "nearby_atoms_in_r²SCAN_in_Å_from_the_guest_with_x_along_a_and_y_in_the_plane_of_a_and_b": [["Ba", 0.0, 0.0, 0.0], ["O", 0.87, 0.0, 2.15], ["O", -1.17, -1.95, -0.53], ["O", -1.17, 1.94, -0.53], ["O", 1.68, 0.0, -1.67], ["Ga", 0.05, 3.16, -0.06], ["Ga", 0.05, -3.16, -0.06], ["O", -3.14, 0.0, 0.46], ["O", 2.94, -1.5, 0.45], ["O", 2.94, 1.5, 0.45], ["O", -1.69, -1.51, 2.49], ["O", -1.69, 1.51, 2.49], ["Ga", 0.22, -1.53, 3.01], ["Ga", 0.22, 1.53, 3.01]]}, "notes": {"on all the methods": ["These values are for this defect alone, spread at random, with no clusters or precipitates. The higher concentrations may be far more than the crystal can dissolve.", "A charged defect comes with free carriers or with other defects that balance its charge, and their own scattering is left out, as is any heat that carriers conduct. For a shallow dopant, the free carriers can scatter more than the dopant does.", "The charge's pull on the ions is included only within the supercell. In 16 tests in r²SCAN, carrying it on to 11 Å by Coulomb's law typically raised the added resistivity by about 10% (from −4 to +21%), so it's probably a little low here, unless other charges screen that pull. The rates at the lowest frequencies typically rose by half, and at most nearly threefold, while some others fell. In 56 more tests it moved the lowest resonance by over 10% in about a tenth, and at most by a factor of two.", "In r²SCAN the defect has less symmetry in the small supercell than in the large one. So where HSE06 and PBEsol split neighbours or stiffnesses that are alike in r²SCAN, that's probably their small supercell's doing.", "Spin–orbit coupling is left out.", "In r²SCAN, the added resistivity at 1e20 per cm³ changes by 4.1% without the finest mesh of wavevectors, by relaxation times, and by 0.2% if the second neighbours' own force constants come from the strain alone.", "One of the pure crystal's shear moduli can be found from its long waves in two ways, which elasticity requires to agree. As speeds of sound, they differ by 8% in r²SCAN, probably from errors in the supercell's most distant force constants. ", "The pure crystal's own force constants and scattering rates were calculated once beforehand, in 1,291 core-hours, which the runs below leave out.", "VASP prints its BRMIX warning once in a charged cell's first, rough run, since that starts from neutral atoms' density. That one is harmless."]}, "run_times": ["r²SCAN relaxation in VASP, 2 runs (90 atoms): 1,430 to 1,619 s each on 16 vCPUs (AMD EPYC).", "r²SCAN force constants in VASP, 9 runs (90 atoms): 1,497 to 3,034 s each on 16 vCPUs (AMD EPYC, Intel Xeon).", "the change in the force constants, and the supercell's stability, 4 runs: 2 s each on 4 vCPUs (AMD EPYC, Intel Xeon).", "r²SCAN relaxation in VASP, 2 runs (160 atoms): 1,651 to 1,741 s each on 32 vCPUs (AMD EPYC, Intel Xeon).", "r²SCAN force constants in VASP, 9 runs (160 atoms): 2,006 to 4,253 s each on 32 vCPUs (AMD EPYC, Intel Xeon).", "the T-matrix, and the Boltzmann equation in phono3py, 3 runs: 120 to 151 s each on 16 vCPUs (AMD EPYC, Intel Xeon).", "the scattering's phase shifts, for any resonances, 3 runs: 61 to 77 s each on 16 vCPUs (AMD EPYC, Intel Xeon).", "HSE06 relaxation in VASP, 2 runs (90 atoms): 920 to 2,639 s each on 32 vCPUs (AMD EPYC).", "HSE06 force constants in VASP, 14 runs (90 atoms): 2,512 to 5,069 s each on 32 vCPUs (AMD EPYC, Intel Xeon).", "PBEsol relaxation in VASP (90 atoms): 675 s on 16 vCPUs (AMD EPYC).", "PBEsol force constants in VASP, 2 runs (90 atoms): 2,890 to 3,712 s each on 16 vCPUs (AMD EPYC, Intel Xeon)."]}